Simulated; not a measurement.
{"formula": "MgFeCrO4", "space_group": "Imma", "property": "magnetic ordering temperature, exchange couplings and magnons", "method": {"name": "r²SCAN linear response, with a classical Monte Carlo", "program": "The DFT code and UppASD 6.0.2"}, "notes": ["These values belong to the calculated collinear order, which may well not be the real one, and another order would have others.", "The spins are turned slightly, with all the electrons free to relax, and the energy is mapped on E = −Σ J e·e over pairs of unit vectors, so a positive J favours parallel spins.", "The response leaves out the U with which the crystal was relaxed.", "The model leaves out anisotropy, which can hold a collinear order against a small gain.", "The Curie–Weiss temperature is much rougher than an ordering temperature, and can have the wrong sign where couplings compete.", "A coupling's neighbours are the number of such pairs that an atom of its first site has, on average.", "An element's sites are numbered as they come in the structure.", "The remaining notes are on the crystal's structure and ground state.", "In our tests on oxides, the gap in r²SCAN with a U missed measured ones by 0.5 eV on average, and was about as often too wide as too narrow.", "r²SCAN+U can choose the wrong magnetic order, or give one to a crystal that really has none."], "caution": "Some of these results are doubtful; see the notes after them.", "structure": {"cell": {"a": 5.944, "b": 5.956, "c": 8.386}, "sites": [["Mg", "4e", 0, 0.25, 0.6267], ["Fe", "4c", 0.25, 0.25, 0.25], ["Cr", "4a", 0, 0, 0], ["O", "8h", 0, 0.0192, 0.2378], ["O", "8i", 0.2257, 0.25, 0.0076]], "relaxed_in": "r²SCAN+U (U = 2.5 eV on Fe and 1 eV on Cr)", "starting_structure": "a calculated one from the Materials Project"}, "values": {"curie_temperature_K": null, "mean_field_temperature_K": null, "curie_weiss_temperature_K": -212, "model_keeps_the_order": false, "magnon_bandwidth_meV": null, "mean_spins_with_what_they_induce_μB": {"Fe": 4.93, "Cr": 2.93}, "chief_couplings": [{"pair": "Fe–Cr", "distance_Å": 2.97, "neighbours": 4, "spins": "opposed", "J_meV": -11.4}, {"pair": "Fe–Fe", "distance_Å": 2.97, "neighbours": 2, "spins": "parallel", "J_meV": -1.1}, {"pair": "Fe–Fe", "distance_Å": 5.94, "neighbours": 4, "spins": "parallel", "J_meV": -1.8}, {"pair": "Fe–Fe", "distance_Å": 5.94, "neighbours": 2, "spins": "parallel", "J_meV": -1.2}, {"pair": "Fe–Fe", "distance_Å": 5.94, "neighbours": 6, "spins": "parallel", "J_meV": -0.7}, {"pair": "Cr–Cr", "distance_Å": 2.98, "neighbours": 2, "spins": "parallel", "J_meV": -4.8}, {"pair": "Cr–Cr", "distance_Å": 5.94, "neighbours": 2, "spins": "parallel", "J_meV": -0.37}, {"pair": "Cr–Cr", "distance_Å": 5.94, "neighbours": 4, "spins": "parallel", "J_meV": 0.19}, {"pair": "Cr–Cr", "distance_Å": 5.94, "neighbours": 6, "spins": "parallel", "J_meV": -0.1}]}, "ground_state": {"method": "r²SCAN+U", "program": "dft", "energy_above_hull_meV_per_atom": 21, "magnetic_order": "ferrimagnetic"}, "notes_on_the_results": {"notes": ["In this calculation it is an insulator. The moment on O1 (0.22 μB) counts as induced, and not as a spin. Induced moments are by Hirshfeld's partitioning.", "All of one atom's couplings add up to: Fe +29.8, Cr +37.1 meV. In such a sum each counts as positive where it favours this order. The model fades them out between 7 and 14 Å, and each sum is of the faded ones, though the chief couplings are given whole. In the model, parallel spins lie 46 meV per spin above this order, with the structure held.", "Cooled in UppASD, the model ends in a spiral or canted state, 0.33 meV per spin below this order. That gain is 1.9% of the cooled state's energy. In that state the Fe–Cr pairs at 2.97 Å that are opposed in this order have a mean cosine of −0.90, and the Fe–Fe pairs at 5.94 Å that are parallel in this order have a mean cosine of +0.54.", "In a classical Monte Carlo (UppASD) the cooled state orders at 46 K, against 132 K in mean field. Since that state isn't the collinear order that was calculated, neither of its temperatures is given as a value. In a ferrimagnet the Curie–Weiss temperature describes only the susceptibility far above the transition, and says little about the transition itself.", "The response is on a k-mesh of 216 points, with a smearing of 0.05 eV.", "With the same couplings, quantum spins that all had one S would have mean-field and Curie–Weiss temperatures (S + 1)/S times as large as these classical ones. But the model's moments differ in size, and if the real spins do too, no such factor holds.", "For Cr, Mn, Fe and Ni, r²SCAN's couplings are usually too strong (judging by Alaei et al., arXiv:2504.15764). Classical spins order too low, which partly hides that in the temperature."]}, "run_times": {"this_property": ["r²SCAN single point (14 atoms, 5×5×5 k-mesh, spin-polarised, light settings): 11 s on 4 vCPUs (AMD EPYC).", "r²SCAN single point with exchange couplings (14 atoms, 6×6×6 k-mesh, spin-polarised): 8.7 min on 16 vCPUs (Intel Xeon).", "UppASD, classical Heisenberg Monte Carlo temperature scan with the model's ground state (4 spins and 612 couplings per cell, supercells of some thousands of spins): 2.6 min on 2 vCPUs (AMD EPYC).", "Together these used 2.4 vCPU-hours."]}}